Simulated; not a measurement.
{"formula": "Ca2Fe2Ni15", "space_group": "R-3m", "property": "electric field gradients and quadrupole couplings", "method": {"name": "r²SCAN", "program": "our DFT code", "known_error": "In our tests on 74 crystals, none a known magnet or with a U, 83 quadrupole couplings lay typically 10% from the measured ones, but small ones can be far off, and in four salts with nearly degenerate d orbitals Fe's Mössbauer splittings were mostly 1.6 to 3 times too large."}, "notes": ["The gradients are for atoms at rest. Vzz is the tensor's principal value of largest size. A coupling is the size of eQVzz/h, for the isotope's tabulated quadrupole moment Q (Stone, IAEA, INDC(NDS)-0833, 2021). A site's number counts its element's sites in the structure's order.", "The gradients are those of the magnetic state, whose order, uneven filling of the orbitals or slight distortion can give a site a gradient or an asymmetry that the structure's symmetry forbids. Where it makes a site's atoms differ, the largest is given. An NQR line leaves out the hyperfine field of that order, which would split it.", "The remaining notes are on the crystal's structure and ground state.", "r²SCAN puts the magnetic metals Cr, Fe and Co too low in energy beside many of their compounds, so one that has been made can seem unstable, most of all where that element is among its competing phases.", "r²SCAN can give a metal moments that are too large, or that the real one lacks, and can choose the wrong order."], "caution": "Some of these results are doubtful; see the notes after them.", "values": {"sites": {"Ca": {"Vzz_1e21_V_per_m2": 1.69, "asymmetry": 0.0, "Vzz_axis": "along c (towards a neighbouring Fe)", "isotope": "43Ca", "quadrupole_coupling_size_MHz": 1.67, "highest_NQR_line_MHz": 0.358}, "Fe": {"Vzz_1e21_V_per_m2": -0.97, "asymmetry": 0.0}, "Ni1": {"Vzz_1e21_V_per_m2": 0.89, "asymmetry": 0.06, "isotope": "61Ni", "quadrupole_coupling_size_MHz": 3.48, "highest_NQR_line_MHz": 1.74}, "Ni2": {"Vzz_1e21_V_per_m2": 0.85, "asymmetry": 0.66, "isotope": "61Ni", "quadrupole_coupling_size_MHz": 3.33, "highest_NQR_line_MHz": 1.78}, "Ni3": {"Vzz_1e21_V_per_m2": -1.68, "asymmetry": 0.54, "isotope": "61Ni", "quadrupole_coupling_size_MHz": 6.58, "highest_NQR_line_MHz": 3.45}}}, "structure": {"cell": {"a": 8.271, "c": 12.027}, "sites": [["Ca", "6c", 0, 0, 0.3456], ["Fe", "6c", 0, 0, 0.0954], ["Ni", "9d", 0.5, 0, 0.5], ["Ni", "18f", 0.2932, 0, 0], ["Ni", "18h", 0.1638, 0.8362, 0.1775]], "relaxed_in": "r²SCAN", "starting_structure": "a calculated one from the Alexandria database"}, "ground_state": {"method": "r²SCAN", "program": "our DFT code", "energy_above_hull_meV_per_atom": 38, "magnetic_order": "ferromagnetic"}, "notes_on_the_results": {"notes": ["The gradient at Ni1, Ni2 and Ni3 is less sure than the known error says. In our repeats of gradients over 0.3 × 10²¹ V/m² that passed our other checks, our DFT code's and VASP's sizes differed by over a quarter at 17 of 48 sites of Ni and 12 of 44 of Ir, against 4% of all others.", "At Fe, Ni1, Ni2 and Ni3, a coarser mesh of k-points may change the gradient by up to a quarter, or by 0.04 × 10²¹ V/m² where it is small."]}, "run_times": {"this_property": ["Our DFT code, r²SCAN single point with electric field gradients, 2 runs (19 atoms, spin-polarised): 65 s (400 k-points) and 2.6 min (864 k-points) on 16 vCPUs (Intel Xeon)."]}}